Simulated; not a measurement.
{"formula": "CdGeAsP", "space_group": "I2_12_12_1", "property": "point defect", "of": {"defect": "O on As's site"}, "method": {"name": "HSE06 supercell at one k-point, with the atoms held where r²SCAN left them after a search in PBEsol, and corrected for its size", "program": "VASP 6.6.1, with our DFT code for the band gap and the permittivities, and pydefect 0.10.1 for the correction"}, "notes": ["Charges from +1 to −1 were calculated, in a supercell of 48 atoms whose images lie 10.8 Å apart. There, at one mean-value k-point, away from Γ, VASP relaxed eleven defect structures with PBEsol, and then, with r²SCAN, the best at each charge that the defect held. A relaxation stops, often at its first step in the second functional, once it is predicted to gain under 4 meV more in the first or 8 meV in the second, and that gain is counted. One that runs out of steps may have up to 50 meV left. The size correction (after Kumagai and Oba) uses a static permittivity of 14.8 to 14.9 by axis.", "Only the nearest neighbours are listed, so longer bonds may be left out."], "structure": {"cell": {"a": 5.821, "b": 5.907, "c": 11.077}, "sites": [["Cd", "4c", 0, 0.25, 0.1162], ["Ge", "4c", 0, 0.25, 0.622], ["As", "4a", 0.2748, 0, 0.25], ["P", "4b", 0.25, 0.5369, 0]], "relaxed_in": "r²SCAN", "starting_structure": "a calculated one from the Materials Project"}, "values": {"host_band_gap_eV": 1.05, "stable_charges": [1, -1], "transition_levels": [{"charges": "+1/-1", "above_valence_band_eV": 0.6, "below_conduction_band_eV": 0.46}]}, "ground_state": {"method": "r²SCAN", "program": "our DFT code", "energy_above_hull_meV_per_atom": 6, "magnetic_order": "none"}, "notes_on_the_results": {"notes": ["VASP then ran HSE06 on three of the defect's structures and on the perfect cell, with the atoms held. Those are the states that were stable in r²SCAN or might become so, and the hybrid hasn't tested any other charge. The valence-band top is the perfect cell's highest level, moved by r²SCAN's step from its k-point to the true top, and the gap of 1.1 eV is HSE06's by our DFT code.", "As the Fermi level rises through the gap, the defect's charge goes from +1 to −1. (+1/−1) lies 0.60 eV above the valence-band top and 0.46 eV below the conduction-band bottom. It takes more than one electron at once (negative U), and there the charge 0 lies 0.37 eV higher.", "Counting from the valence-band top, the study from r²SCAN's energies, in the same gap, has (+1/−1) at 0.51 eV.", "At a charge of +1, it has 2 Ge at 1.94 Å, where As had 2 Ge at 2.43 Å and 2 Cd at 2.63 Å (of which 2 Cd are now 2.84 to 2.88 Å away), and lies 0.4 Å off the site. At a charge of −1, it has 1 Ge at 1.79 Å and 2 Cd at 2.30 Å, where As had 2 Ge at 2.43 Å and 2 Cd at 2.63 Å (of which 1 Ge is now 2.92 Å away), and lies 0.8 Å off the site.", "The remaining notes are on the crystal's structure and ground state.", "At its size, the gap in r²SCAN is typically 20 to 40% too narrow, by our tests, and can be under half the real one."], "on_the_method": {"known_error": "Twenty donors' levels were 0.13 eV from measured ones on average, but the eight deeper than 0.1 eV were 0.3 off and the worst 1.2."}}, "run_times": {"this_property": ["Our DFT code, r²SCAN single point (8 atoms, 48 k-points): 10 s on 4 vCPUs (Intel Xeon Platinum 8259CL).", "Our DFT code, HSE06 single point with band energies (8 atoms, 75 k-points, bands at 3 k-points): 67 s on 16 vCPUs (AMD EPYC).", "Our DFT code, r²SCAN single point with band energies (8 atoms, 5×5×5 k-mesh, bands at 4 k-points): 13 s on 4 vCPUs (Intel Xeon).", "Our DFT code, r²SCAN DFPT Γ-point phonons, permittivity and Born charges with their ground state (8 atoms, 200 k-points, further k-points of its own for the field's response): 2.5 min on 16 vCPUs (AMD EPYC).", "pydefect, finite-size charge corrections, 12 runs: 2 to 3 s each on 4 vCPUs, summing to 27 s.", "Its runs, timed or not, include those on the perfect crystal, and the semilocal search for the defect's structures."]}}